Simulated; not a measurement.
{"formula": "KCaPuCl6", "space_group": "P-31c", "property": "orbital make-up of the electronic states", "method": {"name": "r²SCAN+U (U = 1 eV on Pu), with Löwdin's projections of the states", "program": "dft", "known_error": "We haven't tested it with a U on an f shell, and without a U another choice of orbitals often changes a share by 10 to 60% of itself, and typically moves a centre by 0.1 eV, or by 0.3 for an early metal's d and 0.7 for a metal's p."}, "notes": ["The DFT code projects the states on free atoms' orbitals, made orthogonal by Löwdin's method, and our own script averages over energy, so counts and shares are approximate.", "A shell's centre is the mean energy of the middle 80% of its filled states, over all its element's atoms, and its marks are the means around their 10% and 90% points. Its count includes its share of the bonds, so a formally empty shell has one too.", "Energies are from the valence-band top, and states are counted down to −12 eV, or −17 for K 3p, Pu 6d and Cl 3p. A shell may have gaps between its marks, so its centre is a mean and needn't be a level. Weight in a distant band can pull a mark far out, and the centre too.", "The U lowers the filled states of the shell that it acts on and raises the empty ones, so these figures depend on its size.", "In reality the 5f states of Pu are much changed by spin–orbit coupling and by correlation, which are left out, so their figures are only a rough guide.", "The shares of the highest filled and the lowest empty state are means over any states that are degenerate with them. Those within 0.3 eV can differ, since a flatter band nearby can outweigh that state.", "The rest of the states lies in shells that aren't named, such as most elements' outer s, or in no orbital, as between the atoms. Most metals' empty p shells aren't projected on, so their neighbours' counts and shares take in part of that weight.", "The empty d shell of Ca is projected on for the shares, and not for the counts.", "The d shells of Ca and Pu are wide enough to take in part of the neighbours' states, so their weight in the filled states can be too high.", "The remaining notes are on the crystal's structure and ground state.", "With spin–orbit coupling a gap in r²SCAN+U is usually too narrow, so it needn't be nearer the real one than the gap without.", "r²SCAN+U can choose the wrong magnetic order, or give one to a crystal that really has none."], "caution": "The crystal's structure or ground state is in some doubt; see the notes after the results.", "structure": {"cell": {"a": 7.181, "c": 13.139}, "sites": [["K", "2b", 0, 0, 0], ["Ca", "2c", "1/3", "2/3", 0.25], ["Pu", "2d", "2/3", "1/3", 0.25], ["Cl", "12i", 0, 0.3643, 0.6356]], "relaxed_in": "r²SCAN+U (U = 1 eV on Pu)", "starting_structure": "a calculated one from the Alexandria database"}, "values": {"filled_shells": {"K 3p": {"electrons_per_atom": 6.0, "centre_eV": -12.7, "lower_mark_eV": -12.7, "upper_mark_eV": -12.7}, "Pu 6d": {"electrons_per_atom": 1.8, "centre_eV": null, "lower_mark_eV": null, "upper_mark_eV": -2.7}, "Pu 5f": {"electrons_per_atom": 5.2, "centre_eV": -0.56, "lower_mark_eV": -2.3, "upper_mark_eV": 0.0}, "Cl 3p": {"electrons_per_atom": 5.6, "centre_eV": -2.71, "lower_mark_eV": -3.5, "upper_mark_eV": -2.0}}, "shares_within_0.3_eV_of_the_valence_band_top_percent": {"Pu 5f": 92, "Cl 3p": 7, "the rest": 1}, "shares_within_0.3_eV_of_the_conduction_band_bottom_percent": {"Pu 5f": 92, "Cl 3p": 6, "the rest": 1}, "shares_of_the_highest_filled_state_percent": {"Pu 5f": 98, "Cl 3p": 1}, "shares_of_the_lowest_empty_state_percent": {"Pu 5f": 93, "Cl 3p": 4, "Ca 3d": 1, "the rest": 1}, "other_spins_edge_below_the_valence_band_top_eV": 1.9, "other_spins_edge_above_the_conduction_band_bottom_eV": 1.67, "top_and_bottom_have_opposite_spins": false}, "ground_state": {"method": "r²SCAN+U", "program": "dft", "energy_above_hull_meV_per_atom": 21, "magnetic_order": "ferromagnetic", "kind_of_order_is_decided_in_this_method": false}, "notes_on_the_results": {"notes": ["Part of Pu 6d lies far down, among the s bands, which pull its lower mark down to −14.9 eV, and can pull its centre too, which comes out at −5.81 eV, so neither is given as a value.", "The highest energy at which K 3p holds most of the states is −12.66 eV, and the next band begins 8.75 eV above that.", "The remaining notes are on the crystal's structure and ground state.", "The ground state's moments on plutonium are the spins alone, without the orbital moments that spin–orbit coupling brings. The real moments on plutonium, and their order, may be quite different, or they may vanish.", "The magnetic order is undecided, since the lowest states are too close to rank with confidence. The spins lie 7.2 Å or more apart and hardly couple, so they would be paramagnetic at all but the lowest temperatures.", "An order of the f orbitals strains the crystal by up to 0.3% and shifts atoms by up to 0.02 Å, which is averaged out in the structure that is given.", "The electrons with a U may settle in several states, and this is the lowest that a search found in this cell."]}, "run_times": {"this_property": ["r²SCAN+U single point with density of states, 2 runs (18 atoms, 48 k-points, 405-point k-mesh for the density of states, spin-polarised): 2.5 to 4.3 min each on 16 vCPUs (Intel Xeon).", "Of these, the runs added for the analysis of the shells (methods run: r²SCAN+U) used 69 vCPU-minutes.", "Of these, the runs added for the analysis of the band edges (methods run: r²SCAN+U) used 41 vCPU-minutes.", "A calculation may also rest on runs that weren't added for it."]}}